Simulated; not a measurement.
{"series": "Knocking SiH off Si(110), with one H on each top Si atom, from atom 48", "what_changes": "the kick's angle from the normal, at one azimuth", "about": "These values are gathered from the members' own records, and the series may have further members that aren't given here. A pair of members is compared in the methods that have both. The methods disagree on it if two put it in opposite orders, each by more than any stated margin, and it's otherwise too close to tell if one is within that margin. Signs are counted likewise. A percentage is null where the mean size is within the margin. Agreement between methods doesn't show that they're right.", "quantities": [{"quantity": "the least kick that takes it off, in eV", "methods_and_checks": ["Molecular dynamics in r²SCAN in VASP, on few k-points, with each threshold found to within 3%. Where surfaces are compared, each has one site, chosen for its few bonds to the host, and beside a foreign atom if any is. It needn't be the easiest site. A group's atoms all get the same velocity, and the threshold for a recoil of just one of them could be quite different. A sample was searched again in other functionals. Three thresholds in r²SCAN were checked against electron-beam damage. A threshold's largest part is the energy to free an atom, which was checked by 24 elements' cohesive energies, without zero-point or spin–orbit terms. In r²SCAN those are a mean of 0.36 eV (6%) off, and the differences between elements 0.51 eV (25%), of which 94% have the right sign. The three thresholds meet the marks that were set beforehand, but those differences miss theirs, of 20%, so a comparison between elemental solids is rough."], "members": [{"member": "0°", "r²SCAN": 10.3}, {"member": "25°", "note": "After a weaker kick it comes back while moving fast sideways, and might then bounce off.", "r²SCAN": 11.1}, {"member": "50°", "note": "It probably has to squeeze past another atom. After a weaker kick it comes back while moving fast sideways, and might then bounce off.", "r²SCAN": 12.1}]}, {"quantity": "the frozen removal energy, in eV", "methods_and_checks": ["In VASP, on few k-points. The energy to take the kicked atoms far away with every atom frozen, theirs and the slab's, as single points on the r²SCAN structure. The slab and the free atoms are each neutral, and each the lowest that a few starting spins led to. The other methods start from r²SCAN's electronic states, and only rVV10 has long-range dispersion. Nothing relaxes, so it's more than a desorption energy. It can't be measured."], "members": [{"member": "0°", "r²SCAN": 7.3, "r²SCAN+rVV10": 7.47, "PBEsol": 7.33, "RPBE": 6.56, "HSE06": 7.37}, {"member": "25°", "r²SCAN": 7.3, "r²SCAN+rVV10": 7.47, "PBEsol": 7.33, "RPBE": 6.56, "HSE06": 7.37}, {"member": "50°", "r²SCAN": 7.3, "r²SCAN+rVV10": 7.47, "PBEsol": 7.33, "RPBE": 6.56, "HSE06": 7.37}], "agreement": {"margin": 0.1, "all methods": {"on_each_member's_sign": {"agree": 3, "disagree": 0}, "on_each_pair's_order": {"agree": 0, "disagree": 0, "too_close_to_tell": 3}}, "r²SCAN+rVV10 against r²SCAN": {"on_each_member's_sign": {"agree": 3, "disagree": 0}, "on_each_pair's_order": {"agree": 0, "disagree": 0, "too_close_to_tell": 3}, "mean_difference": 0.17, "mean_absolute_difference_as_percent_of_the_mean_size": 2.3, "mean_absolute_difference_in_changes_between_members_as_percent_of_their_mean_size": null}, "PBEsol against r²SCAN": {"on_each_member's_sign": {"agree": 3, "disagree": 0}, "on_each_pair's_order": {"agree": 0, "disagree": 0, "too_close_to_tell": 3}, "mean_difference": 0.03, "mean_absolute_difference_as_percent_of_the_mean_size": 0.4, "mean_absolute_difference_in_changes_between_members_as_percent_of_their_mean_size": null}, "RPBE against r²SCAN": {"on_each_member's_sign": {"agree": 3, "disagree": 0}, "on_each_pair's_order": {"agree": 0, "disagree": 0, "too_close_to_tell": 3}, "mean_difference": -0.74, "mean_absolute_difference_as_percent_of_the_mean_size": 10.1, "mean_absolute_difference_in_changes_between_members_as_percent_of_their_mean_size": null}, "HSE06 against r²SCAN": {"on_each_member's_sign": {"agree": 3, "disagree": 0}, "on_each_pair's_order": {"agree": 0, "disagree": 0, "too_close_to_tell": 3}, "mean_difference": 0.07, "mean_absolute_difference_as_percent_of_the_mean_size": 1.0, "mean_absolute_difference_in_changes_between_members_as_percent_of_their_mean_size": null}}}]}